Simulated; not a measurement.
{"material": "amorphous SiO₂/largely crystalline HfO₂ with an oxide layer of 75% Sc and 25% Y", "family": "dipole layers between amorphous silica and largely crystalline hafnia", "design": {"dopant": "Y", "codopant": "Sc", "share": 75}, "added_cations_1e14_per_cm2": {"Sc": 5.44, "Y": 1.81}, "method": "Learned potentials made this structure. NEP89 quenched the two films, and PET-MAD relaxed them, and then, with every mass set to 25 u, melted the middle of the stack at 5000 K, held it at 3200 K for 4.5 ps, cooled it to 1400 K in 9 ps and then to 100 K, and relaxed it. r²SCAN at 500 eV (PAW, Γ point, dipole correction) then relaxed it for up to 12 steps, towards 0.12 eV/Å. Atoms tagged 0 stayed where the potentials put them, and those tagged 2 moved as one body. The undoped stacks' and crystalline oxides' values were calculated beforehand in the DFT code, with the same PAW files. A threshold shift is the vacuum step of a blank, which is the same stack with a layer of HfO₂, less this stack's.", "check_against_measurements": "This method missed its check: for six elements, differences between mean shifts were 0.32 V off, where 0.25 was allowed and predicting no change gives 0.44. That supports a large change's direction, and not its size. The other quantities are unchecked. Measured with Sc alone, in other stacks: −0.05 V for a whole film of its oxide, with fixed charge taken out (Adachi et al., ECS Transactions 11(4), 157, 2007). Measured with Y alone, in other stacks: −0.14 V for 0.1 nm of its oxide, and −0.22 V for 0.7 nm (Zheng et al., IEEE Transactions on Electron Devices, 2022).", "limits": "There is no silicon channel, gate metal or fixed charge, and the layer was put at the interface by hand. The potentials have no explicit long-range electrostatics. PET-MAD's energies favour large dipoles more than r²SCAN's do, so it probably exaggerates differences between layers. The slab's free faces can set its gap. The melt's height is fixed by an assumed volume for each oxide, which the added thickness mostly repeats.", "note": "This is one small glass. Its step scatters from glass to glass by 0.6 to 1.2 V, depending on the layer, so only the mean of many is a prediction. A state's shares are as the DFT code divides it among the atoms, and another division would give other shares.", "zero_of_the_shifts": "The blank only adds HfO₂ to HfO₂, which should shift nothing, yet its vacuum step lies 0.26 ± 0.05 V from that of the stack with no layer, for an unknown cause. So the zero of these shifts is unsure by about that much, and those from the blank were mostly more negative than the measured ones. This layer's mean shift is negative from the blank and positive from the stack with no layer, so the calculation doesn't show which way it moves a threshold.", "threshold_shift_of_all_cells_V": {"mean": -0.136, "standard_error": 0.066, "cells": 128, "mean_from_the_stack_with_no_layer": 0.129}, "r2SCAN": {"vacuum_step_hafnia_less_silica_eV": -1.195, "slab_gap_eV": 4.172, "highest_filled_state_shares": {"Si": 0.0, "O": 0.94, "Hf": 0.04, "Sc": 0.02, "Y": 0.0}, "lowest_empty_state_shares": {"Si": 0.0, "O": 0.46, "Hf": 0.53, "Sc": 0.01, "Y": 0.0}, "threshold_shift_V": -0.345, "largest_force_left_eV_per_angstrom": 0.092, "dopants": {"Sc": {"effective_coordination_number": 4.79, "oxygen_bond_angstrom": 2.059, "share_of_its_oxygens_on_Si": 0.23, "share_of_its_oxygens_on_Hf": 0.77}, "Y": {"effective_coordination_number": 5.13, "oxygen_bond_angstrom": 2.299, "share_of_its_oxygens_on_Si": 0.5, "share_of_its_oxygens_on_Hf": 0.5}}, "Si_O_Si_bridges": 43, "oxygens_on_one_Si": 10, "O_O_bonds": 0}, "structure_from_the_learned_potentials": {"cell_angstrom": [10.5, 10.5, 29.0], "elements": "Si O Si O O O O Si Si Si O Si Si O O O O O Si O O O Si Si O O Si O O Si Si O Si O O O O O Si O O Si O O O O O Si Si O O O O Si Si O O O O O O Si Si O O O O Si O Si O O O Hf Hf O Hf Hf O Hf Hf O O O O O O O O O Hf Hf Hf O O O O O O O Hf Hf Hf Hf O O O O Hf O O O Hf O O Hf O O O O O Hf O O O O O Hf O O O O Hf O Hf Hf Hf Hf O O O O O Hf O O Sc O O Sc Sc O O Sc O O O Sc O O O Y Y Sc", "tags": "11111001000011011001110101010110000100111000010100101100000111001011101122211121121121111122211112121112121211111212221211212212111211111211122111111111111111111111", "positions_angstrom": [[6.343, 6.97, 9.572], [10.238, 0.231, 12.493], [0.485, 3.736, 10.201], [3.765, 0.674, 17.158], [7.177, 0.39, 9.729], [4.228, 0.771, 5.995], [3.615, 0.023, 8.35], [9.998, 5.819, 9.963], [8.544, 1.323, 6.111], [1.654, 8.799, 6.615], [7.317, 7.693, 6.092], [6.32, 3.353, 6.147], [7.797, 6.099, 11.924], [6.944, 3.165, 10.128], [10.498, 6.438, 8.536], [6.532, 6.044, 10.896], [0.758, 5.212, 10.923], [3.289, 8.769, 6.446], [4.272, 9.977, 6.965], [6.776, 8.436, 10.043], [2.833, 0.332, 14.937], [7.572, 6.946, 13.252], [1.027, 1.058, 5.826], [5.692, 3.068, 9.122], [3.034, 5.487, 8.012], [4.548, 2.122, 9.752], [7.544, 6.204, 6.735], [9.54, 4.26, 9.602], [8.376, 9.32, 7.975], [3.837, 0.93, 10.578], [7.404, 3.143, 11.653], [3.107, 3.1, 7.121], [0.102, 6.146, 6.957], [7.594, 2.522, 5.562], [7.888, 10.376, 5.695], [8.462, 1.925, 11.775], [9.104, 5.886, 6.428], [1.35, 9.315, 8.157], [4.576, 2.436, 13.104], [9.772, 0.378, 9.924], [9.028, 6.652, 10.931], [2.081, 4.222, 7.656], [1.308, 1.248, 7.432], [0.946, 4.78, 6.649], [2.177, 1.953, 5.048], [0.415, 2.467, 11.168], [8.712, 1.345, 7.756], [6.415, 9.845, 10.742], [7.343, 9.203, 6.695], [6.665, 4.953, 6.155], [6.11, 2.869, 12.623], [1.139, 9.95, 5.568], [4.814, 10.142, 10.681], [4.011, 5.634, 9.282], [8.544, 0.18, 8.879], [5.803, 9.532, 7.087], [6.145, 2.661, 7.626], [0.892, 7.412, 6.307], [7.179, 6.339, 8.314], [8.096, 4.498, 12.231], [1.517, 3.518, 9.005], [9.851, 1.243, 11.309], [2.012, 0.276, 8.543], [4.918, 3.121, 5.31], [3.396, 5.39, 10.723], [10.025, 1.533, 5.466], [2.241, 0.702, 10.116], [3.231, 7.748, 14.038], [5.147, 4.546, 8.973], [3.613, 2.255, 5.821], [4.776, 7.059, 9.169], [6.975, 9.949, 12.235], [1.99, 9.549, 22.103], [8.996, 7.878, 23.233], [0.257, 5.441, 21.625], [0.201, 6.086, 19.726], [8.97, 2.601, 21.156], [7.265, 1.894, 18.355], [9.006, 4.452, 22.13], [3.853, 4.301, 18.182], [5.552, 7.605, 19.281], [7.247, 6.633, 23.361], [3.879, 6.08, 19.594], [7.236, 3.557, 20.573], [5.494, 1.486, 22.807], [1.865, 4.913, 18.408], [5.85, 3.766, 18.147], [3.997, 5.692, 16.867], [1.0, 10.39, 17.233], [5.471, 1.493, 19.249], [3.737, 0.15, 22.64], [7.238, 0.15, 22.652], [5.494, 7.886, 23.226], [3.393, 8.677, 19.464], [3.758, 3.544, 20.402], [0.763, 1.733, 14.793], [0.262, 2.315, 17.344], [3.749, 9.072, 23.943], [7.388, 8.53, 19.458], [8.997, 1.482, 22.823], [10.464, 0.747, 18.735], [1.198, 10.34, 13.879], [2.078, 1.545, 16.453], [3.757, 5.445, 21.623], [9.149, 2.488, 19.112], [1.996, 1.486, 22.805], [6.975, 6.01, 19.613], [1.985, 6.979, 21.426], [7.071, 5.19, 17.497], [3.722, 1.026, 20.885], [7.374, 1.151, 20.861], [6.4, 1.237, 16.631], [2.037, 2.477, 20.968], [5.507, 4.458, 22.12], [5.404, 9.403, 18.154], [0.236, 0.148, 22.65], [5.487, 6.978, 21.421], [3.746, 6.631, 23.364], [1.589, 7.252, 17.19], [0.242, 9.068, 23.952], [10.293, 9.386, 14.87], [3.938, 0.118, 19.008], [7.236, 9.071, 23.952], [2.304, 8.789, 13.234], [2.006, 4.456, 22.122], [0.247, 6.627, 23.37], [8.911, 8.027, 17.268], [7.262, 5.442, 21.623], [8.95, 5.507, 18.134], [0.225, 8.626, 19.116], [0.216, 4.575, 16.226], [5.495, 9.551, 22.091], [6.691, 2.757, 15.316], [0.139, 1.023, 20.8], [10.475, 4.221, 18.308], [9.029, 7.377, 19.242], [5.545, 2.515, 21.062], [1.993, 7.881, 23.232], [8.072, 3.239, 16.867], [5.067, 1.693, 14.484], [0.336, 3.586, 20.479], [8.999, 6.975, 21.425], [8.99, 9.545, 22.106], [1.962, 7.221, 19.206], [2.261, 6.43, 14.378], [6.308, 7.067, 17.31], [9.851, 2.866, 15.579], [8.266, 1.901, 14.537], [2.947, 3.325, 16.643], [3.105, 5.417, 12.599], [2.093, 5.499, 16.195], [8.55, 0.273, 18.038], [2.045, 1.492, 19.075], [0.218, 8.634, 16.782], [6.595, 4.86, 15.488], [3.722, 1.464, 12.129], [4.163, 8.42, 15.19], [7.298, 9.242, 17.38], [4.378, 6.897, 13.195], [3.738, 3.769, 13.383], [6.796, 9.27, 15.336], [6.045, 7.056, 14.86], [8.258, 10.172, 13.877], [4.771, 10.384, 15.635]]}, "structure_after_r2SCAN": {"cell_angstrom": [10.5, 10.5, 29.0], "elements": "Si O Si O O O O Si Si Si O Si Si O O O O O Si O O O Si Si O O Si O O Si Si O Si O O O O O Si O O Si O O O O O Si Si O O O O Si Si O O O O O O Si Si O O O O Si O Si O O O Hf Hf O Hf Hf O Hf Hf O O O O O O O O O Hf Hf Hf O O O O O O O Hf Hf Hf Hf O O O O Hf O O O Hf O O Hf O O O O O Hf O O O O O Hf O O O O Hf O Hf Hf Hf Hf O O O O O Hf O O Sc O O Sc Sc O O Sc O O O Sc O O O Y Y Sc", "tags": "11111001000011011001110101010110000100111000010100101100000111001011101122211121121121111122211112121112121211111212221211212212111211111211122111111111111111111111", "positions_angstrom": [[6.341, 6.966, 9.569], [10.222, 0.142, 12.435], [0.472, 3.71, 10.193], [3.701, 0.23, 17.062], [7.175, 0.398, 9.719], [4.228, 0.771, 5.995], [3.615, 0.023, 8.35], [10.005, 5.811, 9.965], [8.544, 1.323, 6.111], [1.654, 8.799, 6.615], [7.317, 7.693, 6.092], [6.32, 3.353, 6.147], [7.805, 6.094, 11.924], [6.905, 3.166, 10.154], [10.498, 6.438, 8.536], [6.543, 6.056, 10.897], [0.758, 5.185, 10.927], [3.289, 8.769, 6.446], [4.272, 9.977, 6.965], [6.783, 8.437, 10.0], [2.817, 0.121, 14.801], [7.586, 6.95, 13.253], [1.027, 1.058, 5.826], [5.685, 3.074, 9.114], [3.034, 5.487, 8.012], [4.527, 2.13, 9.715], [7.544, 6.204, 6.735], [9.534, 4.258, 9.599], [8.376, 9.32, 7.975], [3.841, 0.918, 10.534], [7.391, 3.128, 11.669], [3.107, 3.1, 7.121], [0.102, 6.146, 6.957], [7.594, 2.522, 5.562], [7.888, 10.376, 5.695], [8.471, 1.935, 11.748], [9.104, 5.886, 6.428], [1.35, 9.315, 8.157], [4.552, 2.382, 13.09], [9.78, 0.377, 9.906], [9.049, 6.644, 10.945], [2.081, 4.222, 7.656], [1.308, 1.248, 7.432], [0.946, 4.78, 6.649], [2.177, 1.953, 5.048], [0.414, 2.446, 11.169], [8.712, 1.345, 7.756], [6.413, 9.837, 10.712], [7.343, 9.203, 6.695], [6.665, 4.953, 6.155], [6.117, 2.826, 12.672], [1.139, 9.95, 5.568], [4.815, 10.131, 10.643], [4.022, 5.618, 9.269], [8.544, 0.18, 8.879], [5.803, 9.532, 7.087], [6.145, 2.661, 7.626], [0.892, 7.412, 6.307], [7.179, 6.339, 8.314], [8.075, 4.492, 12.233], [1.502, 3.508, 8.994], [9.84, 1.218, 11.31], [2.012, 0.276, 8.543], [4.918, 3.121, 5.31], [3.391, 5.291, 10.682], [10.025, 1.533, 5.466], [2.237, 0.695, 10.109], [3.194, 7.561, 13.976], [5.175, 4.562, 8.934], [3.613, 2.255, 5.821], [4.767, 7.054, 9.193], [6.965, 9.913, 12.205], [1.937, 9.147, 21.995], [8.943, 7.476, 23.125], [0.204, 5.039, 21.517], [0.174, 5.7, 19.634], [8.907, 2.202, 21.05], [7.184, 1.59, 18.223], [8.952, 4.05, 22.023], [3.846, 3.96, 18.095], [5.527, 7.252, 19.233], [7.194, 6.231, 23.253], [3.854, 5.699, 19.495], [7.178, 3.165, 20.463], [5.441, 1.084, 22.7], [1.852, 4.646, 18.286], [5.828, 3.436, 17.96], [4.004, 5.336, 16.745], [0.893, 10.072, 17.111], [5.383, 1.225, 19.116], [3.684, -0.252, 22.532], [7.185, -0.252, 22.544], [5.44, 7.484, 23.119], [3.388, 8.284, 19.355], [3.696, 3.168, 20.286], [0.732, 1.45, 14.748], [0.222, 2.021, 17.275], [3.696, 8.67, 23.835], [7.404, 8.108, 19.421], [8.944, 1.08, 22.716], [10.372, 0.442, 18.619], [1.174, 10.121, 13.763], [2.037, 1.2, 16.405], [3.704, 5.043, 21.516], [9.069, 2.123, 19.016], [1.943, 1.084, 22.698], [6.86, 5.588, 19.5], [1.932, 6.577, 21.319], [7.052, 4.902, 17.411], [3.68, 0.642, 20.786], [7.291, 0.764, 20.768], [6.332, 0.975, 16.497], [1.98, 2.08, 20.857], [5.454, 4.056, 22.012], [5.474, 9.122, 18.25], [0.183, -0.254, 22.542], [5.434, 6.576, 21.313], [3.693, 6.229, 23.256], [1.601, 6.948, 17.087], [0.189, 8.666, 23.844], [10.298, 9.097, 14.73], [3.924, -0.255, 18.922], [7.183, 8.669, 23.844], [2.302, 8.586, 13.114], [1.953, 4.054, 22.014], [0.194, 6.225, 23.262], [8.919, 7.708, 17.175], [7.209, 5.04, 21.515], [8.927, 5.205, 18.046], [0.242, 8.248, 19.047], [0.209, 4.286, 16.144], [5.442, 9.149, 21.983], [6.694, 2.524, 15.218], [0.074, 0.638, 20.692], [10.467, 3.931, 18.201], [9.071, 7.053, 19.153], [5.489, 2.129, 20.972], [1.94, 7.479, 23.124], [8.058, 2.962, 16.781], [4.995, 1.574, 14.435], [0.292, 3.203, 20.356], [8.946, 6.573, 21.317], [8.937, 9.143, 21.998], [1.947, 6.846, 19.098], [2.198, 6.264, 14.314], [6.28, 6.797, 17.223], [9.827, 2.576, 15.503], [8.252, 1.592, 14.48], [2.901, 2.97, 16.621], [3.003, 5.288, 12.534], [2.101, 5.201, 16.098], [8.472, -0.057, 17.928], [1.992, 1.123, 18.968], [0.211, 8.291, 16.626], [6.619, 4.625, 15.378], [3.727, 1.439, 12.078], [4.11, 8.211, 15.144], [7.27, 8.873, 17.324], [4.339, 6.695, 13.147], [3.683, 3.69, 13.379], [6.733, 9.005, 15.292], [5.975, 6.811, 14.838], [8.245, 9.814, 13.861], [4.755, 10.193, 15.479]]}, "run_times": ["melt and quench of 2 cells with the learned potential PET-MAD, 64 runs (164 atoms): 3,015 to 5,520 s each on 4 vCPUs (AMD EPYC, Intel Xeon).", "r²SCAN relaxation, 128 runs (164 atoms): 101 to 997 s each on 16 vCPUs (AMD EPYC, Intel Xeon).", "HSE06 single point, 4 runs (164 atoms): 421 to 898 s each on 16 vCPUs (AMD EPYC, Intel Xeon)."]}